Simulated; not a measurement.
{"formula": "Ba3Ga2", "space_group": "P6_3/m", "property": "orbital make-up of the electronic states", "method": {"name": "r²SCAN, with Löwdin's projections of the states", "program": "our DFT code", "known_error": "In our tests on 61 crystals, our DFT code and VASP agreed within 0.05 eV on a centre and 1 point on a share nine times in ten, but another choice of orbitals often changes a share by 10 to 60% of itself, and typically moves a centre by 0.1 eV, or by 0.3 for an early metal's d and 0.7 for a metal's p."}, "notes": ["Our DFT code projects the states on free atoms' orbitals, made orthogonal by Löwdin's method, and our own script averages over energy, so counts and shares are approximate.", "A shell's centre is the mean energy of the middle 80% of its filled states, over all its element's atoms, and its marks are the means around their 10% and 90% points. Its count includes its share of the bonds, so a formally empty shell has one too.", "Energies are from the Fermi level, and states are counted down to −17 eV. A shell may have gaps between its marks, so its centre is a mean and needn't be a level. Weight in a distant band can pull a mark far out, and the centre too.", "Densities of states are of both spins, and are converged to about 5%, except beside narrow peaks and in dips. Those at the Fermi level are averaged over about 0.1 eV, so beside a steep edge they take in its tail.", "The rest of the states lies in shells that aren't named, such as most elements' outer s, or in no orbital, as between the atoms. Most metals' empty p shells aren't projected on, so their neighbours' counts and shares take in part of that weight.", "The empty d shell of Ba is projected on for the shares, and not for the counts.", "The d shell of Ba is wide enough to take in part of the neighbours' states, so its weight at the Fermi level can be too high.", "These states are calculated without spin–orbit coupling, which would split Ba 5p."], "caution": "The crystal's structure or ground state is in some doubt; see the notes after the results.", "structure": {"cell": {"a": 9.589, "c": 4.982}, "sites": [["Ba", "6h", 0.3844, 0.0948, 0.25], ["Ga", "2b", 0, 0, 0], ["Ga", "2c", "1/3", "2/3", 0.25]], "relaxed_in": "r²SCAN", "starting_structure": "a calculated one from the Open Quantum Materials Database"}, "values": {"filled_shells": {"Ba 5p": {"electrons_per_atom": 6.0, "centre_eV": -14.36, "lower_mark_eV": -14.7, "upper_mark_eV": -14.1}, "Ga 4s": {"electrons_per_atom": 1.5, "centre_eV": -5.65, "lower_mark_eV": -7.6, "upper_mark_eV": -3.0}, "Ga 4p": {"electrons_per_atom": 3.1, "centre_eV": -1.13, "lower_mark_eV": -5.3, "upper_mark_eV": -0.3}}, "states_at_the_fermi_level_per_eV_per_atom": 0.61, "mean_states_per_eV_per_atom_in_ranges_from_the_fermi_level": {"−1.5 to 0 eV": 0.83, "−0.3 to 0 eV": 0.57, "0 to 0.3 eV": 0.81, "0 to 1.5 eV": 1.07}, "shares_at_the_fermi_level_percent": {"Ba 5d": 47, "Ga 4p": 43, "Ga 4s": 2, "the rest": 8}, "states_at_the_fermi_level_per_eV_per_atom_of_its_element": {"Ba 5d": 0.48, "Ga 4s": 0.034, "Ga 4p": 0.66}}, "ground_state": {"method": "r²SCAN", "program": "our DFT code", "energy_above_hull_meV_per_atom": 63, "magnetic_order": "antiferromagnetic"}, "notes_on_the_results": {"notes": ["Within 1.5 eV of the Fermi level the density of states, per eV and atom and averaged over about 0.1 eV, is highest (1.84) at +1.05 eV. It stays above half of that from +0.68 to +1.38 eV. Within 1.5 eV of the Fermi level it is lowest (0.44) at −1.25 eV.", "The remaining notes are on the crystal's structure and ground state.", "Another structure of this formula, one built by analogy with a form of Eu₃Ga₂, in space group C2/c, lies 63 meV per atom below the crystal.", "DFT often gives a metal weak moments that the real one lacks, so this one's may not be real."]}, "run_times": {"this_property": ["Our DFT code, r²SCAN single point with density of states, 4 runs (20 atoms, 100 k-points, 448-point k-mesh for the density of states, spin-polarised): 6.0 to 7.6 min each on 16 vCPUs (Intel Xeon), summing to 27 min.", "Of these, the runs added for the analysis of the shells (methods run: r²SCAN) used 3.5 vCPU-hours.", "Of these, the runs added for the analysis of the Fermi level (methods run: r²SCAN) used 3.8 vCPU-hours.", "A calculation may also rest on runs that weren't added for it."]}}